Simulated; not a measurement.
{"formula": "RbNaFe2Br8", "space_group": "C2/m", "property": "effective masses", "method": {"name": "r²SCAN+U+rVV10 without spin–orbit coupling or phonons, as the bare bands' conductivity masses, averaged over each edge's carriers at 300 K", "program": "The DFT code and BoltzTraP2 26.3.1"}, "notes": ["A carrier's mass is the harmonic mean over directions.", "The distance to the next band is the least at one k-point, among the states within 0.1 eV of the edge.", "The masses are averaged over magnetic domains.", "The moments are held in their order, which a real crystal may have lost at 300 K. Another order, even of nearly the same energy, can halve or double a heavy mass.", "Values are capped at 50 mₑ. A heavier mass is only rough, and the interpolation's noise can make it far too light.", "These masses can depend strongly on the U, and with the same U two codes differed by a quarter in one of our tests. Real carriers in such a crystal may hop as small polarons, which are left out.", "The remaining notes are on the crystal's structure and ground state.", "In our tests on five chlorides and bromides, the gap in r²SCAN with a U was up to 1.5 eV too narrow.", "r²SCAN+U+rVV10 can choose the wrong magnetic order, or give one to a crystal that really has none."], "caution": "Some of these results are doubtful; see the notes after them.", "values": {"electron_mass_mₑ": "over 50", "electron_masses_by_direction_mₑ": {"normal to the bc plane": "over 50", "along b": "over 50", "along c": "over 50"}, "electron_density_of_states_mass_mₑ": 25, "effective_density_of_conduction_states_at_300_K_per_cm3": 3.1e+21, "distance_to_the_next_conduction_band_of_its_spin_eV": 0.0, "hole_mass_mₑ": 4.3, "hole_masses_by_direction_mₑ": {"along b": 1.8, "normal to the bc plane": 10, "along c": 31}, "hole_density_of_states_mass_mₑ": 5.2, "effective_density_of_valence_states_at_300_K_per_cm3": 3e+20, "distance_to_the_next_valence_band_of_its_spin_eV": 0.03}, "structure": {"cell": {"a": 10.872, "b": 7.713, "c": 9.928, "beta": 99.39}, "sites": [["Rb", "2a", 0, 0, 0], ["Na", "2c", 0, 0, 0.5], ["Fe", "4i", 0.4051, 0, 0.7213], ["Br", "4i", 0.2673, 0, 0.5145], ["Br", "4i", 0.317, 0, 0.922], ["Br", "8j", 0.0363, 0.2538, 0.7249]], "relaxed_in": "r²SCAN+U+rVV10 (U = 2.5 eV on Fe)", "starting_structure": "a calculated one from the Alexandria database"}, "ground_state": {"method": "r²SCAN+U+rVV10", "program": "dft", "energy_above_hull_meV_per_atom": 34, "magnetic_order": "antiferromagnetic"}, "notes_on_the_results": {"notes": ["Electrons: 50 mₑ normal to the bc plane, 53 along b and 110 along c, with a harmonic mean of 62. Their density-of-states mass, with all bands and valleys, is 24.9 mₑ. At the edge's own wavevector, the next band of its spin lies 0.02 eV higher. Among the states within 0.1 eV of the edge, that vertical distance falls to zero.", "The magnetic cell is twice as large as the crystal's primitive cell. That folds the bands, so the next band can be the same one, brought from another wavevector."], "on_the_method": {"known_error": "We have no test on magnets or on bands as narrow as its electrons' and holes', whose masses depend strongly on the functional and the U, and whose real carriers often hop as small polarons."}}, "run_times": {"this_property": ["r²SCAN+U+rVV10 single point with band energies, 5 runs (24 atoms, 64 k-points, spin-polarised): from 2.1 min (bands at 50 k-points) to 5.9 min (bands at 320 k-points) on 16 vCPUs, summing to 15 min.", "BoltzTraP2, band interpolation and Boltzmann transport (24 atoms, 40 bands, 379 irreducible k-points): 15 s on 4 vCPUs (AMD EPYC).", "Together these used 4.0 vCPU-hours."]}}